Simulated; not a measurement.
{"formula": "AgScS2", "space_group": "P-3m1", "property": "doping limits", "method": {"name": "r²SCAN supercells of the charged native defects, at one k-point, corrected for their size, and set against HSE06's band edges", "program": "VASP 6.6.1, with our DFT code for the band edges and the permittivity, and pydefect 0.10.1 for the correction", "known_error": "Where two crystals' limits differed by 0.75 eV or more, the one with the lower value had reached the higher measured carrier density in 26 of 26 p-type pairs, mostly against three oxides, and 36 of 47 n-type ones, and in wide gaps the limits can be too hopeful by 0.7 eV or more."}, "notes": ["The limits are from vacancies of Ag, Sc and S; interstitial Ag, Sc and S; the antisites S on Ag, S on Sc, Ag on S, Sc on S, Sc on Ag and Ag on Sc. Net charges are in brackets, with any spin. With its electrons paired, each is taken at its usual charges, or, if it has none, at growing charges of both signs, up to one that is too great for it, and beyond 4 only as far as its ions' full charges lead. Unpaired electrons are tried where one of those states has a level for them. A listed state needn't be the defect's stable one anywhere in the gap, and at a high charge may include carriers that the host traps beside it. The supercell has 48 atoms, and its images lie 9.8 Å apart. There, at one mean-value k-point, away from Γ, VASP relaxed 62 defect structures with PBEsol, and then, with r²SCAN, each defect's best at each charge that it held. A relaxation stops, often at its first step in the second functional, once it is predicted to gain under 4 meV more in the first or 8 meV in the second, and that gain is counted. One that runs out of steps may have up to 50 meV left. The size correction (after Kumagai and Oba) uses a static permittivity of 15 to 30 by axis.", "A limit is the Fermi level at which the first of these native defects costs nothing, and says nothing of whether a dopant dissolves or is shallow.", "The remaining notes are on the crystal's structure and ground state.", "r²SCAN puts Cu's and Ag's filled d levels too high, so such a compound's gap is typically 0.6 to 1.1 eV too narrow, and can close."], "caution": "Some of these results are doubtful; see the notes after them.", "values": {"host_band_gap_eV": 1.94, "p_type_limit_above_valence_band_eV": 0.21, "n_type_limit_below_conduction_band_eV": 0.98, "growth_for_these_limits": "the best for each doping"}, "structure": {"cell": {"a": 3.718, "c": 6.434}, "sites": [["Ag", "1a", 0, 0, 0], ["Sc", "1b", 0, 0, 0.5], ["S", "2d", "1/3", "2/3", 0.2739]], "relaxed_in": "r²SCAN", "starting_structure": "a calculated one from the Open Quantum Materials Database"}, "ground_state": {"method": "r²SCAN", "program": "our DFT code", "energy_above_hull_meV_per_atom": 0, "magnetic_order": "none"}, "notes_on_the_results": {"notes": ["Aligned by the mean electrostatic potential, HSE06's valence-band top lies 0.39 eV below r²SCAN's, and its conduction-band bottom 0.26 eV above r²SCAN's, whose gap is 1.29 eV with the supercell's settings. The chemical potentials are bounded by the crystal's competing phases, calculated in our DFT code with r²SCAN at 0 K. Any lower form of its own formula is ignored.", "p-type limit: 0.21 eV, counted from the valence-band top into the gap. With the Fermi level there, Sc on Ag (2+) costs nothing. By HSE06's edges that is too near the edge to tell whether p-type doping is hindered. This is in the growth that favours p-type doping most, with chemical potentials, counted from the elements at 0 K, of −0.17 eV for Ag, −5.46 eV for Sc and −0.04 eV for S, in equilibrium with solid Ag₂S from the Materials Project and solid AgS₂ (structure by analogy). The limit depends on how stable solid AgS₂ really is, for which only a predicted structure was used.", "In that growth, with the Fermi level at the valence-band top, the formation energies, in the order in which the donors would pin it, are −0.42 eV for Sc on Ag (2+), −0.05 eV for interstitial Ag (+), 0.43 eV for interstitial Sc (3+), 1.06 eV for the S vacancy (2+), 1.68 eV for S on Ag (3+), 1.85 eV for Ag on S (3+), 3.20 eV for Sc on S (5+), 3.65 eV for Sc on S (4+, spin 1/2), 1.92 eV for S on Ag (2+, spin 1/2), 1.99 eV for Ag on S (2+, spin 1/2), 1.14 eV for Sc on Ag (+, spin 1/2), 1.58 eV for S on Ag (+), 4.87 eV for Sc on S (3+), 1.67 eV for S on Sc (+), 2.32 eV for Ag on S (+), 6.25 eV for Sc on S (2+, spin 1/2) and 7.85 eV for Sc on S (+, spin 1). Where a defect costs more at a greater charge, by these energies it never takes that charge with the Fermi level in the gap. For a lower form of Sc on S (5+) there is only a rough estimate from PBEsol, by which it would pin the Fermi level later. Sc on Ag (2+) has 6 S at 2.65 Å and 2 Sc at 3.36 Å, where Ag had 6 S at 2.78 Å and 2 Sc at 3.22 Å.", "n-type limit: 0.98 eV, counted from the conduction-band bottom into the gap. With the Fermi level there, the Ag vacancy (−) costs nothing. This is in the growth that favours n-type doping most, with chemical potentials, counted from the elements at 0 K, of 0.00 eV for Ag, −4.88 eV for Sc and −0.41 eV for S, in equilibrium with elemental Ag and solid Sc₂S₃ from the Materials Project.", "In that growth, with the Fermi level at the conduction-band bottom, the formation energies, in the order in which the acceptors would pin it, are −0.98 eV for the Ag vacancy (−), −1.95 eV for the Sc vacancy (3−), −1.05 eV for Ag on Sc (2−), −0.26 eV for S on Sc (3−), −0.15 eV for the Sc vacancy (2−, spin 1/2), 0.10 eV for Ag on Sc (−, spin 1/2), 1.25 eV for S on Sc (2−, spin 1/2), 1.86 eV for interstitial S (2−), 2.19 eV for S on Sc (−), 2.84 eV for interstitial S (−, spin 1/2), 10.58 eV for Sc on S (3−), 10.04 eV for Sc on S (2−, spin 1/2) and 9.43 eV for Sc on S (−, spin 1). Where a defect costs more at a greater charge, by these energies it never takes that charge with the Fermi level in the gap. Around the Ag vacancy (−), its 6 nearest S (at first 2.78 Å away) move by under 0.05 Å on average, and its 2 nearest Sc (at first 3.22 Å away) move about 0.05 Å inwards.", "S on Sc (3+) and S on Sc (2+) are left out, since each doesn't hold that charge here, and takes electrons from the valence band or from distant atoms. The S vacancy (2−), the S vacancy (−), S on Sc (5−), S on Sc (4−) and Ag on S (−) are left out, since each doesn't hold that charge here, and gives electrons to the conduction band or to distant atoms. Whether a defect holds a charge was tested only in PBEsol or r²SCAN, so a state that is left out might be held with the Fermi level between r²SCAN's band edge and HSE06's. The p-type limit lies beyond r²SCAN's own band edge, so such a state could pin the Fermi level sooner. A hole or an electron in a wide orbital that is made of a band's own states is taken to move with that band's edge from r²SCAN to HSE06. The formation energies above include that change, which is 0.39 eV for S on Ag (2+, spin 1/2), 0.39 eV for the Sc vacancy (2−, spin 1/2), 0.39 eV for S on Sc (2−, spin 1/2), 0.78 eV for Sc on S (−, spin 1), 1.57 eV for Sc on S (3−) and 1.31 eV for Sc on S (2−, spin 1/2).", "Another form of this crystal is 4 meV per atom lower, so this one may be unstable to a distortion that this supercell can't hold."]}, "run_times": {"this_property": ["Our DFT code, r²SCAN single point (4 atoms, 144 k-points): 7 s on 4 vCPUs (Intel Xeon).", "Our DFT code, HSE06 single point with band energies (4 atoms, 243 k-points, bands at 3 k-points): 30 s on 16 vCPUs (Intel Xeon).", "Our DFT code, r²SCAN single point with band energies (4 atoms, 288 k-points, bands at 4 k-points): 8 s on 4 vCPUs (Intel Xeon).", "Our DFT code, r²SCAN DFPT Γ-point phonons, permittivity and Born charges with their ground state (4 atoms, 243 k-points, further k-points of its own for the field's response): 41 s on 4 vCPUs (AMD EPYC).", "Our DFT code, r²SCAN DFPT Γ-point phonons with their ground state (4 atoms, 972 k-points): 13 s on 16 vCPUs (AMD EPYC).", "pydefect, finite-size charge corrections, 96 runs: 1 to 3 s each on 4 vCPUs, summing to 3.2 min.", "Its runs, timed or not, include those on the perfect crystal, and any on an element, but not those behind its hull of competing phases."]}}